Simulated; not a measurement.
{"material": "amorphous Hf₅₃Sr₄₇ oxide", "nominal_atomic_percent": {"Hf": 20.95, "O": 60.47, "Sr": 18.58}, "how_its_cells_were_made": "The learned potential PET-MAD-S 1.6 cooled 6 melts of about 100 atoms (starting temperature 4300 to 4500 K) at 94 to 300 K/ps, with its pressure corrected to DFT's, to 45% of their starting temperature, and then to 300 K in a few ps. VASP, in r²SCAN+rVV10 without spin, then relaxed each glass's atoms and volume at 0 K. Springs kept the hot anions from pairing. So fast a quench leaves more disorder than a real glass has, and the composition may really crystallise or unmix.", "cell": "Number 3 of 6. One cell's values scatter about the glass's.", "atoms_in_the_cell": {"Hf": 21, "O": 61, "Sr": 19}, "structure": {"method": "A learned potential's quench, last relaxed in r²SCAN+rVV10 by our DFT code.", "cubic_cell_side_angstrom": 11.397, "positions_angstrom": {"Hf": [[0.48, 7.16, 0.17], [10.81, 4.44, 6.12], [3.59, 10.4, 1.57], [6.17, 10.41, 11.03], [4.36, 6.18, 7.0], [10.22, 7.2, 9.0], [9.89, 9.7, 11.36], [10.98, 4.5, 2.86], [1.91, 2.43, 6.46], [10.16, 9.65, 5.97], [3.48, 7.45, 2.47], [8.98, 6.88, 3.98], [0.32, 9.99, 8.66], [0.57, 9.01, 3.2], [7.23, 1.75, 9.37], [7.31, 11.31, 6.66], [8.91, 1.57, 0.88], [4.67, 3.26, 8.93], [7.34, 8.57, 8.62], [5.48, 2.46, 5.68], [2.08, 4.37, 0.65]], "O": [[1.61, 7.41, 3.47], [5.6, 10.83, 1.55], [2.94, 2.27, 8.23], [1.74, 4.37, 5.96], [9.95, 11.38, 1.4], [7.98, 9.71, 0.55], [7.57, 8.05, 3.2], [9.12, 5.57, 2.52], [11.15, 11.03, 10.28], [9.99, 3.09, 1.72], [4.07, 10.36, 10.9], [1.44, 3.6, 2.49], [10.72, 3.16, 4.33], [9.25, 9.19, 9.39], [11.09, 5.79, 10.12], [8.85, 10.97, 5.17], [8.48, 1.08, 7.96], [1.05, 3.12, 10.84], [5.16, 1.49, 10.06], [0.35, 5.56, 1.32], [6.8, 4.76, 0.95], [2.57, 8.48, 1.02], [7.41, 0.68, 11.1], [6.15, 8.44, 10.3], [7.62, 6.08, 5.11], [2.2, 10.38, 8.48], [10.91, 8.43, 7.42], [3.51, 5.37, 1.97], [5.86, 1.74, 7.62], [8.27, 6.75, 8.9], [4.05, 9.24, 3.33], [6.61, 3.7, 9.29], [7.6, 1.6, 2.28], [11.2, 8.83, 1.33], [10.1, 8.58, 4.16], [5.86, 7.41, 7.46], [3.75, 3.57, 10.97], [1.08, 1.17, 5.24], [4.24, 6.5, 4.93], [0.72, 9.58, 5.2], [0.14, 2.91, 7.38], [2.77, 7.12, 7.6], [2.24, 6.12, 10.94], [5.11, 4.17, 6.72], [10.81, 5.8, 4.54], [4.13, 5.21, 8.83], [7.21, 1.5, 5.32], [0.59, 8.32, 9.85], [5.58, 3.4, 3.91], [5.22, 7.36, 1.58], [8.88, 2.6, 10.45], [9.79, 7.53, 11.23], [6.63, 10.6, 8.83], [1.75, 10.54, 2.81], [3.16, 0.95, 1.5], [10.88, 5.86, 7.48], [3.64, 1.82, 5.44], [9.02, 3.77, 6.29], [8.05, 9.26, 6.79], [5.5, 10.65, 6.08], [10.83, 11.08, 7.25]], "Sr": [[8.13, 3.28, 3.85], [9.12, 4.8, 0.0], [0.7, 1.32, 2.7], [4.37, 11.31, 8.19], [1.54, 4.92, 8.84], [2.86, 10.81, 5.0], [3.22, 4.26, 4.04], [3.17, 8.32, 9.83], [5.42, 2.22, 1.25], [7.5, 7.43, 0.85], [7.75, 10.59, 2.9], [10.75, 1.84, 9.31], [6.08, 5.61, 3.07], [7.47, 5.1, 7.38], [1.16, 7.18, 5.89], [5.0, 5.69, 11.14], [9.99, 1.51, 5.95], [2.61, 1.23, 10.58], [5.96, 8.41, 5.08]]}}, "density": {"method": "The volume that VASP's r²SCAN+rVV10 gave after the learned potential's quench.", "known_error": "It was 4% from the measured density (root mean square) in 45 oxide glasses and dense films.", "g_per_cm3": 7.17}, "thermal_conductivity": {"method": "Calculated by the harmonic theory of Allen and Feldman, in r²SCAN+rVV10 without spin, by our plane-wave PAW DFT code. That relaxed the cell's atoms again at its volume, to 0.003 eV/Å, and found its force constants by perturbation theory, at 500 eV and Γ. They were interpolated to 4×4×4 wavevectors, with the long-ranged forces of the Born charges. A mode's diffusivity sums its couplings to the others by the heat flux, and we gave that sum's delta function a Gaussian's standard deviation of 0.9 meV, which is four spacings of the lower half of the modes. The modes have Bose–Einstein statistics, and the structure is frozen at every temperature. Anharmonicity, the long free paths of sound waves, any electrons' heat and a film's interfaces are left out.", "known_error": "It usually reads low, and it failed its check on films. For about 55 bulk oxide glasses at room temperature, it gave a median 0.8 of the measured value, and 0.65 to 1.1 for eight in ten. About a quarter of those were measured as diffusivities, which we multiplied by our own heat capacities. For 19 oxide and nitride films the median was 0.8 too, but that range was 0.5 to 1.6, and it predicted the changes between one laboratory's films no better than assuming none. In–Zn and In–Ga–Zn oxides read 0.45 to 0.75, and no oxide of Hf or Zr could be checked. Other temperatures are nearly unchecked, and the cold values can be much lower still, as Si₃N₄'s was at 100 K.", "at_300_k_w_per_m_k": 0.729, "along_x_y_and_z_at_300_k_w_per_m_k": [0.703, 0.766, 0.719], "by_temperature_w_per_m_k": {"100 K": 0.41, "150 K": 0.536, "200 K": 0.625, "250 K": 0.687, "300 K": 0.729, "400 K": 0.781, "500 K": 0.809, "600 K": 0.826}}, "dielectric_response": {"method": "Perturbation theory in r²SCAN+rVV10 by our DFT code, on a shifted 2×2×2 mesh, with the ions' part from the harmonic modes at Γ. One soft mode can dominate that part in a cell.", "known_error": "These weren't themselves checked against measurements. In 356 oxide cells both constants were a median 2% above those of a method in VASP, whose static constant erred by about 25% against measured oxides. That one was 1.6 to 1.8 times too high for five of nine films with much La or Zr, and only 0.4 to 0.6 of the four highest measured constants, those of Nb₂O₅, SrTa₂O₆, LaLuO₃ and a bismuth borate.", "electronic_dielectric_constant": 3.77, "static_dielectric_constant": 17.6, "mean_born_charges_e": {"Hf": 4.51, "O": -2.34, "Sr": 2.52}}, "notes_on_the_results": {"remarks": ["1 of the 6 melts showed Bragg peaks at first, and ended amorphous only when cooled again, faster."]}, "run_times": ["r²SCAN+rVV10 relaxation, perturbation theory with a field and Allen–Feldman sums in our DFT code (101 atoms): 1,061 s on 16 vCPUs (AMD EPYC)."]}